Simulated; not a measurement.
{"material": "Au on CdS(10-10)", "family": "semiconductors under one contact", "design": {"semiconductor": "CdS", "face": "(10-10)", "contact": "Au"}, "name": "Au on CdS(10-10)", "semiconductor": "CdS", "semiconductor_face": "(10-10)", "contact": "Au", "contact_structure": "fcc", "contact_space_group": "Fm-3m", "spin": "none, so any magnetic order is left out", "terminating_element": null, "segregated_element": null, "method": "Periodic cells of alternating semiconductor and contact, each with two interfaces and its own orientation of the contact, which takes the strain. The learned potential PET-MAD chose each cell's endings and arrangement. Our DFT code then relaxed all but the semiconductor's middle in r²SCAN (PAW, 480 eV). A barrier joins r²SCAN's Fermi level to the bulk's HSE06 band edges through the electrostatic potential in that middle, with spin–orbit coupling in the valence edge. It and the interface energy are means of the cell's two interfaces. The interface energy is against the bulk semiconductor and the strained contact, whose strain energy is the learned potential's, at the chemical potentials given, which are in the middle of any range that is left free, and against the pure element for any added atoms. That with no reservoir has each cell at the potentials that favour it least, of those that the two crystals allow. A relaxation has settled once its forces are under 0.12 eV/Å and the next step promises under 0.03 eV, or once they are under 0.35 eV/Å and two steps have gained under 0.03 eV.", "check_against_measurements": {"summary": "The calculated electron barriers were compared with 84 published values, for cleanly laid metals and a few silicides on 16 semiconductors, and their difference between two semiconductors under one contact was 0.42 eV off (root mean square), or 0.38 eV without two partly finished cases. Diamond, SiC, GaN and ZnO were then set aside, as their barriers had been 0.6 to 1.2 eV off in separate checks of changing the contact, and on the other eleven it was 0.30 eV off, against 0.58 eV for predicting none, with barriers that were 0.16 eV too low on average, and nearly 0.4 eV on ZnS, ZnTe and CdTe. The difference between two contacts on one III–V crystal was worse than predicting none, and so was that between two nitrides or other such compounds on Si or Ge. On Ge, counting a later comparison, six of the seven contacts that were calculated under 0.35 eV measure 0.49 to 0.60. The ordered alloys, InAs, GaSb, AlSb, AlP, BP, BAs, BeTe, CdSe, the polar faces of CdS, compound contacts on any of these but Si and Ge, hole barriers, interface energies and the effect of changing the face are unchecked.", "properties": {"electron barrier": {"bar": "missed, with an error in a change of 0.42 eV, against a bar of 0.40 and 1.50 for predicting no change, once two partly finished cases are counted", "least_change_taken_as_resolved": "0.45 eV"}}, "failed": {"a barrier's change between two contacts on one III–V crystal": "an error in a change of 0.22 eV, against a bar of 0.40 and 0.17 for predicting no change", "a barrier's change between two nitrides or other such compounds on Si or Ge": "an error in a change of 0.36 eV, against a bar of 0.40 and 0.26 for predicting no change"}}, "notes": ["every interface is clean and at 0 K; the search lets the outer 3 to 4 Å of each crystal mix, which for a reactive metal can take up most or all of the contact, as that may be only 11 Å thick", "the search is short and can miss the lowest arrangement, and the barriers have no image lowering or band bending", "the k-mesh is shifted to leave out the zone's centre, so states at a band's very edge aren't sampled; a negative barrier means that the Fermi level lies in the band, and its size is rough", "VASP supplied the band edges' small steps from the k-mesh to the true extrema, and the spin–orbit shift"], "electron_barrier_eV": 0.58, "hole_barrier_eV": 1.58, "hse06_band_gap_eV": 2.16, "interface_energy_J_per_m2": 0.78, "interface_energy_with_no_reservoir_J_per_m2": 0.85, "values_are": "means over the cells", "cells_without_a_result": 0, "barrier_standard_error_eV": 0.07, "barrier_standard_error_is": "from the 0.14 eV by which such a contact's cells usually scatter", "chemical_potentials_against_the_elements_eV": {"Cd": -0.81, "S": -0.81, "Au": 0.0}, "cells": [{"contact_face": "(111)", "contact_strains_percent": [6.4, -1.7], "area_angstrom2": 84.8, "formula": "Au64Cd44S42", "electron_barrier_eV": 0.67, "hole_barrier_eV": 1.5, "interface_energy_J_per_m2": 0.74, "k_mesh": [4, 4, 1], "largest_force_eV_per_angstrom": 0.037, "relaxation_settled": true, "thickest_mixed_layer_angstrom": 0.0, "contact_atoms": 64, "contact_atoms_over_3.6_angstrom_from_the_semiconductors": 39, "structure_from_the_learned_potential": {"lattice_angstrom": [[4.17, 6.778, 0.0], [-8.341, 6.778, 0.0], [1.639, 2.126, 39.461]], "species": ["Au", "Au", "Au", "Au", "Au", "Au", "Au", "Au", "Au", "Au", "Au", "Au", "Au", "Au", "Au", "Au", "Au", "Au", "Au", "Au", "Au", "Cd", "Cd", "S", "S", "Cd", "S", "Cd", "Cd", "S", "S", "Cd", "S", "Cd", "S", "Cd", "S", "Cd", "S", "Cd", "Cd", "S", "Cd", "S", "Cd", "S", "Cd", "S", "Cd", "S", "Cd", "S", "Cd", "S", "Cd", "S", "Cd", "S", "Cd", "S", "Cd", "S", "Cd", "S", "Cd", "S", "Cd", "S", "Cd", "S", "Cd", "S", "Cd", "S", "Cd", "S", "Cd", "S", "Cd", "S", "Cd", "S", "Cd", "S", "Cd", "S", "Cd", "S", "Cd", "Cd", "S", "S", "Cd", "S", "Cd", "S", "S", "Cd", "S", "Cd", "Cd", "S", "S", "Cd", "S", "Cd", "Cd", "Au", "Au", "Au", "Au", "Au", "Au", "Au", "Au", "Au", "Au", "Au", "Au", "Au", "Au", "Au", "Au", "Au", "Au", "Au", "Au", "Au", "Au", "Au", "Au", "Au", "Au", "Au", "Au", "Au", "Au", "Au", "Au", "Au", "Au", "Au", "Au", "Au", "Au", "Au", "Au", "Au", "Au", "Au"], "cartesian_positions_angstrom": [[-7.364, 7.439, -16.33], [-2.478, 8.02, -16.337], [0.189, 6.793, -16.313], [-1.71, 1.922, -16.282], [-0.183, 9.894, -16.27], [-5.087, 9.343, -16.259], [2.883, 5.554, -16.233], [-4.705, 6.122, -16.23], [-2.826, 11.148, -16.212], [0.568, 3.742, -16.182], [-2.082, 4.913, -16.129], [3.428, 7.348, -13.969], [-1.889, 9.568, -13.984], [1.208, 5.497, -13.967], [-4.151, 7.813, -13.946], [-6.741, 8.997, -13.95], [-1.568, 6.666, -13.934], [0.76, 8.39, -13.925], [-6.477, 6.115, -13.913], [-4.491, 10.866, -13.869], [-3.829, 4.65, -13.843], [-1.081, 3.483, -13.72], [0.07, 6.861, -11.564], [-0.065, 4.228, -11.439], [-4.229, 11.032, -11.43], [-8.228, 6.825, -11.408], [-4.141, 4.235, -11.405], [-4.115, 6.795, -11.377], [-2.118, 10.162, -10.308], [-2.005, 7.625, -10.236], [2.128, 7.622, -10.241], [2.035, 3.397, -10.238], [-6.194, 7.636, -10.172], [-2.096, 3.388, -10.124], [-2.097, 10.988, -7.871], [-2.065, 6.805, -7.821], [2.076, 4.229, -7.83], [2.085, 6.785, -7.831], [-2.095, 4.246, -7.762], [-6.245, 6.763, -7.775], [-4.205, 3.395, -6.618], [0.014, 7.621, -6.614], [-4.175, 10.18, -6.628], [-4.156, 7.621, -6.615], [0.007, 3.386, -6.612], [-0.003, 0.832, -6.619], [0.0, 6.781, -4.214], [0.0, 4.226, -4.214], [-4.17, 6.781, -4.214], [-4.17, 4.226, -4.214], [0.0, 0.003, -4.214], [-4.17, 11.004, -4.214], [-2.085, 3.392, -3.01], [2.085, 7.615, -3.01], [-2.085, 10.169, -3.01], [-2.085, 7.615, -3.01], [2.085, 3.392, -3.01], [-6.256, 7.615, -3.01], [2.085, 6.781, -0.602], [2.085, 4.226, -0.602], [-2.085, 6.781, -0.602], [-2.085, 4.226, -0.602], [-6.256, 6.781, -0.602], [-2.085, 11.004, -0.602], [0.0, 3.392, 0.602], [0.0, 0.837, 0.602], [-4.17, 3.392, 0.602], [0.0, 7.615, 0.602], [-4.17, 10.169, 0.602], [-4.17, 7.615, 0.602], [0.0, 0.003, 3.01], [-4.17, 11.004, 3.01], [0.0, 6.781, 3.01], [0.0, 4.226, 3.01], [-4.17, 6.781, 3.01], [-4.17, 4.226, 3.01], [2.085, 3.392, 4.214], [-6.256, 7.615, 4.214], [-2.085, 3.392, 4.214], [2.085, 7.615, 4.214], [-2.085, 10.169, 4.214], [-2.085, 7.615, 4.214], [-6.298, 6.78, 6.617], [-2.059, 11.004, 6.617], [2.068, 6.79, 6.625], [2.094, 4.228, 6.617], [-2.085, 6.768, 6.607], [-2.089, 4.216, 6.621], [0.005, 3.371, 7.779], [-4.148, 10.175, 7.788], [-4.183, 7.616, 7.777], [-0.021, 7.616, 7.83], [-4.162, 3.392, 7.847], [-0.025, 0.822, 7.864], [-4.195, 6.725, 10.127], [0.079, 4.25, 10.173], [-4.064, 11.026, 10.191], [-0.044, 6.79, 10.234], [-4.109, 4.19, 10.271], [4.112, 6.788, 10.304], [-6.149, 10.193, 11.328], [-6.24, 7.64, 11.357], [2.012, 7.659, 11.45], [-1.924, 3.487, 11.497], [-2.163, 7.553, 11.494], [-2.049, 10.196, 11.531], [-3.391, 6.709, 13.72], [-6.147, 7.865, 13.817], [1.479, 7.265, 13.827], [-0.747, 5.339, 13.869], [-3.887, 9.891, 13.897], [-1.13, 8.718, 13.903], [-5.748, 4.881, 13.908], [-4.223, 12.797, 13.945], [-0.448, 2.471, 13.942], [1.859, 4.24, 13.934], [-3.111, 3.758, 13.972], [-0.212, 7.117, 16.105], [-2.884, 8.329, 16.17], [-5.148, 6.531, 16.172], [0.532, 0.955, 16.188], [-5.54, 9.51, 16.215], [-2.141, 2.157, 16.24], [2.394, 5.909, 16.253], [-2.498, 5.339, 16.259], [-0.609, 10.193, 16.274], [0.147, 4.028, 16.302], [-3.274, 11.426, 16.302], [-4.227, 5.067, 18.53], [-4.576, 8.132, 18.56], [1.097, 2.568, 18.565], [-1.58, 3.806, 18.563], [-2.324, 9.97, 18.563], [-4.999, 11.193, 18.548], [0.698, 5.686, 18.558], [-1.92, 6.932, 18.533], [-6.865, 6.305, 18.548], [2.998, 7.518, 18.567], [0.339, 8.722, 18.564], [-3.67, 6.681, 20.865], [-3.995, 9.774, 20.902], [1.656, 4.242, 20.883], [-1.015, 5.471, 20.868], [-5.928, 4.863, 20.865], [-4.429, 12.848, 20.863], [1.252, 7.264, 20.913], [-1.376, 8.502, 20.883], [-6.308, 7.91, 20.882], [-0.608, 2.355, 20.888], [-3.269, 3.609, 20.865]]}, "structure_relaxed_in_r2scan": {"lattice_angstrom": [[4.17, 6.778, 0.0], [-8.341, 6.778, 0.0], [1.607, 2.124, 39.365]], "species": ["Au", "Au", "Au", "Au", "Au", "Au", "Au", "Au", "Au", "Au", "Au", "Au", "Au", "Au", "Au", "Au", "Au", "Au", "Au", "Au", "Au", "Cd", "Cd", "S", "S", "Cd", "S", "Cd", "Cd", "S", "S", "Cd", "S", "Cd", "S", "Cd", "S", "Cd", "S", "Cd", "Cd", "S", "Cd", "S", "Cd", "S", "Cd", "S", "Cd", "S", "Cd", "S", "Cd", "S", "Cd", "S", "Cd", "S", "Cd", "S", "Cd", "S", "Cd", "S", "Cd", "S", "Cd", "S", "Cd", "S", "Cd", "S", "Cd", "S", "Cd", "S", "Cd", "S", "Cd", "S", "Cd", "S", "Cd", "S", "Cd", "S", "Cd", "S", "Cd", "Cd", "S", "S", "Cd", "S", "Cd", "S", "S", "Cd", "S", "Cd", "Cd", "S", "S", "Cd", "S", "Cd", "Cd", "Au", "Au", "Au", "Au", "Au", "Au", "Au", "Au", "Au", "Au", "Au", "Au", "Au", "Au", "Au", "Au", "Au", "Au", "Au", "Au", "Au", "Au", "Au", "Au", "Au", "Au", "Au", "Au", "Au", "Au", "Au", "Au", "Au", "Au", "Au", "Au", "Au", "Au", "Au", "Au", "Au", "Au", "Au"], "cartesian_positions_angstrom": [[-7.359, 7.457, -16.326], [-2.486, 8.031, -16.327], [0.184, 6.808, -16.333], [-1.705, 1.944, -16.26], [-0.175, 9.877, -16.246], [-5.067, 9.346, -16.238], [2.913, 5.552, -16.237], [-4.692, 6.123, -16.223], [-2.797, 11.155, -16.173], [0.596, 3.74, -16.143], [-2.069, 4.895, -16.108], [3.443, 7.37, -13.984], [-1.913, 9.558, -13.988], [1.218, 5.535, -14.008], [-4.139, 7.797, -13.947], [-6.738, 8.994, -13.954], [-1.538, 6.654, -13.955], [0.76, 8.395, -13.926], [-6.469, 6.131, -13.924], [-4.507, 10.874, -13.859], [-3.84, 4.643, -13.849], [-1.071, 3.502, -13.73], [0.072, 6.841, -11.594], [-0.091, 4.218, -11.399], [-4.237, 11.04, -11.406], [-8.224, 6.831, -11.436], [-4.143, 4.263, -11.389], [-4.112, 6.817, -11.383], [-2.117, 10.164, -10.321], [-1.994, 7.626, -10.231], [2.12, 7.6, -10.238], [2.024, 3.397, -10.246], [-6.197, 7.634, -10.163], [-2.119, 3.365, -10.123], [-2.099, 10.988, -7.869], [-2.068, 6.802, -7.827], [2.07, 4.227, -7.825], [2.082, 6.776, -7.834], [-2.1, 4.248, -7.758], [-6.247, 6.757, -7.777], [-4.208, 3.394, -6.62], [0.012, 7.622, -6.612], [-4.176, 10.179, -6.633], [-4.157, 7.623, -6.612], [0.002, 3.384, -6.614], [-0.005, 0.833, -6.616], [0.0, 6.781, -4.214], [0.0, 4.226, -4.214], [-4.17, 6.781, -4.214], [-4.17, 4.226, -4.214], [0.0, 0.003, -4.214], [-4.17, 11.004, -4.214], [-2.085, 3.392, -3.01], [2.085, 7.615, -3.01], [-2.085, 10.169, -3.01], [-2.085, 7.615, -3.01], [2.085, 3.392, -3.01], [-6.256, 7.615, -3.01], [2.085, 6.781, -0.602], [2.085, 4.226, -0.602], [-2.085, 6.781, -0.602], [-2.085, 4.226, -0.602], [-6.256, 6.781, -0.602], [-2.085, 11.004, -0.602], [0.0, 3.392, 0.602], [0.0, 0.837, 0.602], [-4.17, 3.392, 0.602], [0.0, 7.615, 0.602], [-4.17, 10.169, 0.602], [-4.17, 7.615, 0.602], [0.0, 0.003, 3.01], [-4.17, 11.004, 3.01], [0.0, 6.781, 3.01], [0.0, 4.226, 3.01], [-4.17, 6.781, 3.01], [-4.17, 4.226, 3.01], [2.085, 3.392, 4.214], [-6.256, 7.615, 4.214], [-2.085, 3.392, 4.214], [2.085, 7.615, 4.214], [-2.085, 10.169, 4.214], [-2.085, 7.615, 4.214], [-6.297, 6.78, 6.622], [-2.063, 11.006, 6.614], [2.071, 6.787, 6.632], [2.092, 4.23, 6.614], [-2.088, 6.767, 6.612], [-2.093, 4.217, 6.62], [0.002, 3.369, 7.79], [-4.151, 10.175, 7.803], [-4.187, 7.62, 7.774], [-0.023, 7.609, 7.83], [-4.168, 3.382, 7.855], [-0.022, 0.822, 7.863], [-4.214, 6.708, 10.132], [0.06, 4.235, 10.18], [-4.059, 11.028, 10.197], [-0.066, 6.779, 10.248], [-4.133, 4.17, 10.272], [4.119, 6.792, 10.319], [-6.152, 10.216, 11.356], [-6.237, 7.667, 11.352], [2.003, 7.646, 11.433], [-1.945, 3.467, 11.524], [-2.191, 7.542, 11.458], [-2.057, 10.172, 11.579], [-3.338, 6.735, 13.764], [-6.122, 7.826, 13.83], [1.507, 7.234, 13.833], [-0.732, 5.321, 13.922], [-3.869, 9.881, 13.926], [-1.09, 8.768, 13.961], [-5.74, 4.883, 13.94], [-4.213, 12.775, 13.998], [-0.424, 2.469, 13.969], [1.875, 4.22, 13.962], [-3.088, 3.8, 13.999], [-0.209, 7.119, 16.094], [-2.877, 8.352, 16.176], [-5.135, 6.542, 16.17], [0.526, 0.951, 16.189], [-5.532, 9.506, 16.229], [-2.143, 2.152, 16.233], [2.395, 5.903, 16.272], [-2.482, 5.363, 16.289], [-0.569, 10.227, 16.324], [0.175, 4.003, 16.336], [-3.256, 11.421, 16.339], [-4.225, 5.091, 18.527], [-4.569, 8.146, 18.556], [1.101, 2.556, 18.565], [-1.582, 3.797, 18.537], [-2.309, 9.967, 18.563], [-5.001, 11.184, 18.534], [0.691, 5.688, 18.534], [-1.909, 6.959, 18.516], [-6.861, 6.323, 18.526], [2.996, 7.523, 18.553], [0.353, 8.71, 18.558], [-3.672, 6.685, 20.82], [-3.987, 9.783, 20.866], [1.643, 4.256, 20.828], [-1.039, 5.468, 20.804], [-5.94, 4.887, 20.812], [-4.438, 12.844, 20.806], [1.244, 7.241, 20.869], [-1.37, 8.493, 20.852], [-6.304, 7.906, 20.844], [-0.608, 2.364, 20.851], [-3.287, 3.623, 20.804]]}}, {"contact_face": "(100)", "contact_strains_percent": [4.4, -4.5], "area_angstrom2": 84.8, "formula": "Au68Cd44S42", "electron_barrier_eV": 0.49, "hole_barrier_eV": 1.67, "interface_energy_J_per_m2": 0.79, "k_mesh": [4, 4, 1], "largest_force_eV_per_angstrom": 0.049, "relaxation_settled": true, "thickest_mixed_layer_angstrom": 0.2, "contact_atoms": 68, "contact_atoms_over_3.6_angstrom_from_the_semiconductors": 42, "structure_from_the_learned_potential": {"lattice_angstrom": [[4.17, 6.778, 0.0], [-8.341, 6.778, 0.0], [-1.753, 5.46, 40.098]], "species": ["Au", "Au", "Au", "Au", "Au", "Au", "Au", "Au", "Au", "Au", "Au", "Au", "Au", "Au", "Au", "Au", "Au", "Au", "Cd", "Au", "Cd", "Cd", "S", "S", "S", "Cd", "Cd", "Cd", "S", "S", "S", "Cd", "S", "S", "S", "Cd", "Cd", "Cd", "Cd", "S", "Cd", "S", "Cd", "S", "Cd", "S", "Cd", "S", "Cd", "S", "Cd", "S", "Cd", "S", "Cd", "S", "Cd", "S", "Cd", "S", "Cd", "S", "Cd", "S", "Cd", "S", "Cd", "S", "Cd", "S", "Cd", "S", "Cd", "S", "Cd", "S", "Cd", "S", "Cd", "S", "Cd", "S", "Cd", "S", "Cd", "S", "Cd", "Cd", "Cd", "S", "S", "S", "S", "Cd", "S", "S", "Cd", "Cd", "Cd", "S", "S", "S", "Cd", "Cd", "Au", "Cd", "Au", "Au", "Au", "Au", "Au", "Au", "Au", "Au", "Au", "Au", "Au", "Au", "Au", "Au", "Au", "Au", "Au", "Au", "Au", "Au", "Au", "Au", "Au", "Au", "Au", "Au", "Au", "Au", "Au", "Au", "Au", "Au", "Au", "Au", "Au", "Au", "Au", "Au", "Au", "Au", "Au", "Au", "Au", "Au", "Au", "Au", "Au", "Au"], "cartesian_positions_angstrom": [[0.694, 7.09, -15.926], [-5.875, 8.571, -15.881], [-2.985, 9.21, -15.881], [-2.229, 6.382, -15.875], [-5.131, 5.751, -15.865], [-0.125, 9.844, -15.868], [-0.445, 1.096, -15.826], [1.547, 4.386, -15.824], [-3.859, 11.874, -15.827], [-1.396, 3.71, -15.801], [2.607, 6.176, -13.871], [-6.817, 6.863, -13.869], [-4.031, 7.537, -13.85], [-0.258, 5.449, -13.831], [-1.255, 8.141, -13.832], [1.563, 8.745, -13.763], [-3.161, 4.78, -13.75], [-5.13, 10.145, -13.689], [-2.039, 10.859, -13.63], [0.215, 2.556, -13.505], [0.115, 7.073, -11.607], [-0.034, 0.169, -11.584], [0.01, 4.183, -11.544], [-4.137, 11.014, -11.536], [-4.219, 4.251, -11.475], [-4.194, 6.801, -11.215], [-2.079, 3.414, -10.278], [-6.225, 10.2, -10.271], [-2.007, 7.574, -10.203], [2.115, 7.632, -10.19], [-6.318, 7.648, -10.182], [-2.142, 10.094, -10.184], [-2.084, 4.22, -7.856], [2.09, 4.228, -7.853], [-2.086, 11.008, -7.833], [-6.27, 6.795, -7.784], [2.09, 6.776, -7.783], [-2.061, 6.772, -7.776], [-4.16, 3.408, -6.622], [0.012, 7.628, -6.606], [-4.178, 10.173, -6.617], [-4.164, 7.615, -6.622], [0.002, 3.412, -6.627], [-0.007, 0.855, -6.603], [0.0, 6.781, -4.214], [0.0, 4.226, -4.214], [-4.17, 6.781, -4.214], [-4.17, 4.226, -4.214], [0.0, 0.003, -4.214], [-4.17, 11.004, -4.214], [-2.085, 3.392, -3.01], [2.085, 7.615, -3.01], [-2.085, 10.169, -3.01], [-2.085, 7.615, -3.01], [2.085, 3.392, -3.01], [-6.256, 7.615, -3.01], [2.085, 6.781, -0.602], [2.085, 4.226, -0.602], [-2.085, 6.781, -0.602], [-2.085, 4.226, -0.602], [-6.256, 6.781, -0.602], [-2.085, 11.004, -0.602], [0.0, 3.392, 0.602], [0.0, 0.837, 0.602], [-4.17, 3.392, 0.602], [0.0, 7.615, 0.602], [-4.17, 10.169, 0.602], [-4.17, 7.615, 0.602], [0.0, 0.003, 3.01], [-4.17, 11.004, 3.01], [0.0, 6.781, 3.01], [0.0, 4.226, 3.01], [-4.17, 6.781, 3.01], [-4.17, 4.226, 3.01], [2.085, 3.392, 4.214], [-6.256, 7.615, 4.214], [-2.085, 3.392, 4.214], [2.085, 7.615, 4.214], [-2.085, 10.169, 4.214], [-2.085, 7.615, 4.214], [-6.265, 6.782, 6.616], [-2.079, 11.001, 6.625], [2.089, 6.796, 6.625], [2.08, 4.239, 6.607], [-2.08, 6.798, 6.622], [-2.072, 4.24, 6.606], [0.003, 3.381, 7.78], [0.026, 10.163, 7.778], [-4.185, 10.186, 7.796], [-4.176, 7.622, 7.836], [0.001, 7.612, 7.844], [0.004, 0.834, 7.86], [0.02, 4.25, 10.183], [-4.232, 6.712, 10.188], [-4.225, 11.035, 10.198], [-4.078, 4.194, 10.205], [0.007, 6.812, 10.262], [0.012, 0.032, 10.281], [-2.085, 10.191, 11.216], [-2.13, 7.642, 11.453], [-6.23, 7.631, 11.546], [2.079, 7.586, 11.545], [2.033, 3.556, 11.564], [-1.962, 3.702, 11.636], [2.235, 5.991, 13.512], [-4.21, 7.5, 13.635], [-7.3, 6.811, 13.691], [-1.173, 8.221, 13.743], [-0.597, 5.41, 13.764], [-3.422, 4.785, 13.826], [-2.041, 10.975, 13.846], [0.428, 2.838, 13.85], [-2.447, 2.096, 13.846], [-4.82, 10.284, 13.878], [0.6, 7.138, 15.81], [-6.039, 8.525, 15.825], [-0.62, 1.045, 15.822], [1.552, 4.526, 15.819], [-2.299, 6.496, 15.863], [-3.132, 9.177, 15.867], [-0.236, 9.808, 15.873], [-5.155, 5.856, 15.88], [-3.878, 12.001, 15.881], [-1.472, 3.749, 15.927], [0.473, 2.788, 17.927], [2.523, 6.161, 17.937], [-0.391, 5.466, 17.942], [-2.483, 2.059, 17.96], [-1.25, 8.166, 17.978], [-4.142, 7.508, 17.981], [-3.326, 4.769, 17.959], [-2.05, 10.892, 17.963], [-4.96, 10.235, 17.928], [-7.038, 6.856, 17.961], [-1.422, 3.785, 20.048], [0.655, 7.168, 20.052], [-2.26, 6.481, 20.059], [-0.176, 9.874, 20.069], [-3.11, 9.195, 20.065], [-6.016, 8.522, 20.041], [-5.178, 5.806, 20.063], [-3.931, 11.91, 20.036], [1.494, 4.463, 20.036], [-0.587, 1.071, 20.024], [-3.279, 4.814, 22.169], [-1.23, 8.19, 22.16], [-4.146, 7.492, 22.165], [-2.068, 10.866, 22.141], [-5.003, 10.2, 22.126], [0.446, 2.767, 22.114], [-7.081, 6.805, 22.14], [2.539, 6.152, 22.134], [-0.37, 5.491, 22.163], [-2.449, 2.112, 22.132]]}, "structure_relaxed_in_r2scan": {"lattice_angstrom": [[4.17, 6.778, 0.0], [-8.341, 6.778, 0.0], [-1.741, 5.427, 40.101]], "species": ["Au", "Au", "Au", "Au", "Au", "Au", "Au", "Au", "Au", "Au", "Au", "Au", "Au", "Au", "Au", "Au", "Au", "Au", "Cd", "Au", "Cd", "Cd", "S", "S", "S", "Cd", "Cd", "Cd", "S", "S", "S", "Cd", "S", "S", "S", "Cd", "Cd", "Cd", "Cd", "S", "Cd", "S", "Cd", "S", "Cd", "S", "Cd", "S", "Cd", "S", "Cd", "S", "Cd", "S", "Cd", "S", "Cd", "S", "Cd", "S", "Cd", "S", "Cd", "S", "Cd", "S", "Cd", "S", "Cd", "S", "Cd", "S", "Cd", "S", "Cd", "S", "Cd", "S", "Cd", "S", "Cd", "S", "Cd", "S", "Cd", "S", "Cd", "Cd", "Cd", "S", "S", "S", "S", "Cd", "S", "S", "Cd", "Cd", "Cd", "S", "S", "S", "Cd", "Cd", "Au", "Cd", "Au", "Au", "Au", "Au", "Au", "Au", "Au", "Au", "Au", "Au", "Au", "Au", "Au", "Au", "Au", "Au", "Au", "Au", "Au", "Au", "Au", "Au", "Au", "Au", "Au", "Au", "Au", "Au", "Au", "Au", "Au", "Au", "Au", "Au", "Au", "Au", "Au", "Au", "Au", "Au", "Au", "Au", "Au", "Au", "Au", "Au", "Au", "Au"], "cartesian_positions_angstrom": [[0.686, 7.109, -15.949], [-5.843, 8.581, -15.926], [-2.971, 9.227, -15.888], [-2.247, 6.401, -15.924], [-5.149, 5.765, -15.895], [-0.121, 9.867, -15.878], [-0.423, 1.114, -15.826], [1.524, 4.382, -15.819], [-3.888, 11.879, -15.817], [-1.395, 3.719, -15.787], [2.552, 6.204, -13.879], [-6.824, 6.873, -13.904], [-4.036, 7.534, -13.876], [-0.287, 5.464, -13.852], [-1.254, 8.143, -13.859], [1.555, 8.764, -13.76], [-3.163, 4.793, -13.763], [-5.122, 10.159, -13.715], [-2.026, 10.865, -13.654], [0.205, 2.542, -13.469], [0.145, 7.062, -11.641], [-0.027, 0.132, -11.602], [0.017, 4.153, -11.509], [-4.142, 10.994, -11.502], [-4.204, 4.263, -11.427], [-4.189, 6.817, -11.258], [-2.07, 3.402, -10.27], [-6.229, 10.192, -10.252], [-1.993, 7.575, -10.208], [2.124, 7.619, -10.175], [-6.312, 7.639, -10.172], [-2.127, 10.1, -10.185], [-2.083, 4.22, -7.838], [2.091, 4.223, -7.824], [-2.088, 11.003, -7.811], [-6.269, 6.782, -7.796], [2.088, 6.768, -7.789], [-2.06, 6.768, -7.802], [-4.16, 3.398, -6.624], [0.009, 7.624, -6.602], [-4.174, 10.158, -6.616], [-4.161, 7.605, -6.62], [-0.001, 3.398, -6.628], [-0.004, 0.847, -6.598], [0.0, 6.781, -4.214], [0.0, 4.226, -4.214], [-4.17, 6.781, -4.214], [-4.17, 4.226, -4.214], [0.0, 0.003, -4.214], [-4.17, 11.004, -4.214], [-2.085, 3.392, -3.01], [2.085, 7.615, -3.01], [-2.085, 10.169, -3.01], [-2.085, 7.615, -3.01], [2.085, 3.392, -3.01], [-6.256, 7.615, -3.01], [2.085, 6.781, -0.602], [2.085, 4.226, -0.602], [-2.085, 6.781, -0.602], [-2.085, 4.226, -0.602], [-6.256, 6.781, -0.602], [-2.085, 11.004, -0.602], [0.0, 3.392, 0.602], [0.0, 0.837, 0.602], [-4.17, 3.392, 0.602], [0.0, 7.615, 0.602], [-4.17, 10.169, 0.602], [-4.17, 7.615, 0.602], [0.0, 0.003, 3.01], [-4.17, 11.004, 3.01], [0.0, 6.781, 3.01], [0.0, 4.226, 3.01], [-4.17, 6.781, 3.01], [-4.17, 4.226, 3.01], [2.085, 3.392, 4.214], [-6.256, 7.615, 4.214], [-2.085, 3.392, 4.214], [2.085, 7.615, 4.214], [-2.085, 10.169, 4.214], [-2.085, 7.615, 4.214], [-6.262, 6.775, 6.62], [-2.077, 11.0, 6.62], [2.091, 6.787, 6.628], [2.081, 4.236, 6.599], [-2.076, 6.792, 6.626], [-2.074, 4.241, 6.598], [0.0, 3.38, 7.789], [0.027, 10.166, 7.799], [-4.183, 10.185, 7.806], [-4.175, 7.628, 7.807], [0.007, 7.619, 7.823], [0.005, 0.835, 7.841], [0.031, 4.26, 10.165], [-4.212, 6.731, 10.183], [-4.231, 11.047, 10.184], [-4.073, 4.209, 10.201], [0.024, 6.823, 10.258], [0.014, 0.042, 10.281], [-2.091, 10.228, 11.248], [-2.109, 7.676, 11.397], [-6.22, 7.628, 11.518], [2.087, 7.62, 11.514], [2.031, 3.545, 11.595], [-1.941, 3.736, 11.664], [2.206, 5.953, 13.452], [-4.209, 7.522, 13.654], [-7.312, 6.814, 13.717], [-1.207, 8.22, 13.761], [-0.611, 5.417, 13.769], [-3.423, 4.796, 13.853], [-2.032, 10.977, 13.868], [0.37, 2.849, 13.862], [-2.49, 2.094, 13.848], [-4.818, 10.306, 13.909], [0.6, 7.14, 15.798], [-6.056, 8.517, 15.802], [-0.651, 1.031, 15.807], [1.559, 4.528, 15.808], [-2.284, 6.505, 15.888], [-3.145, 9.178, 15.878], [-0.259, 9.81, 15.914], [-5.14, 5.86, 15.904], [-3.854, 11.996, 15.929], [-1.496, 3.742, 15.95], [0.482, 2.793, 17.894], [2.517, 6.161, 17.936], [-0.393, 5.473, 17.937], [-2.494, 2.048, 17.969], [-1.268, 8.168, 18.016], [-4.151, 7.505, 18.011], [-3.32, 4.769, 17.982], [-2.044, 10.883, 17.996], [-4.969, 10.229, 17.924], [-7.031, 6.86, 17.966], [-1.418, 3.78, 20.037], [0.651, 7.164, 20.045], [-2.264, 6.472, 20.069], [-0.171, 9.872, 20.094], [-3.133, 9.188, 20.09], [-6.016, 8.518, 20.039], [-5.17, 5.799, 20.085], [-3.932, 11.907, 20.028], [1.481, 4.458, 20.016], [-0.564, 1.071, 19.991], [-3.266, 4.8, 22.194], [-1.228, 8.176, 22.15], [-4.14, 7.484, 22.18], [-2.07, 10.842, 22.142], [-5.008, 10.194, 22.111], [0.454, 2.759, 22.086], [-7.075, 6.797, 22.127], [2.535, 6.152, 22.098], [-0.378, 5.476, 22.156], [-2.42, 2.106, 22.108]]}}, {"contact_face": "(100)", "contact_strains_percent": [3.9, -4.1], "area_angstrom2": 84.8, "formula": "Au70Cd42S42", "electron_barrier_eV": 0.62, "hole_barrier_eV": 1.54, "interface_energy_J_per_m2": 0.81, "k_mesh": [4, 2, 1], "largest_force_eV_per_angstrom": 0.043, "relaxation_settled": true, "thickest_mixed_layer_angstrom": 0.0, "contact_atoms": 70, "contact_atoms_over_3.6_angstrom_from_the_semiconductors": 50, "structure_from_the_learned_potential": {"lattice_angstrom": [[0.0, 6.778, 0.0], [-12.511, 0.0, 0.0], [-4.158, 3.331, 40.077]], "species": ["Au", "Au", "Au", "Au", "Au", "Au", "Au", "Au", "Au", "Au", "Au", "Au", "Au", "Au", "Au", "Au", "Au", "Au", "Au", "Au", "Cd", "S", "S", "Cd", "S", "Cd", "Cd", "Cd", "S", "S", "Cd", "S", "S", "S", "S", "Cd", "Cd", "Cd", "Cd", "S", "Cd", "S", "Cd", "S", "Cd", "S", "Cd", "S", "Cd", "S", "Cd", "S", "Cd", "S", "Cd", "S", "Cd", "S", "Cd", "S", "Cd", "S", "Cd", "S", "Cd", "S", "Cd", "S", "Cd", "S", "Cd", "S", "Cd", "S", "Cd", "S", "Cd", "S", "Cd", "S", "Cd", "S", "Cd", "S", "Cd", "S", "Cd", "Cd", "Cd", "S", "S", "S", "S", "Cd", "S", "Cd", "S", "Cd", "Cd", "S", "Cd", "S", "Cd", "S", "Au", "Au", "Au", "Au", "Au", "Au", "Au", "Au", "Au", "Au", "Au", "Au", "Au", "Au", "Au", "Au", "Au", "Au", "Au", "Au", "Au", "Au", "Au", "Au", "Au", "Au", "Au", "Au", "Au", "Au", "Au", "Au", "Au", "Au", "Au", "Au", "Au", "Au", "Au", "Au", "Au", "Au", "Au", "Au", "Au", "Au", "Au", "Au", "Au", "Au"], "cartesian_positions_angstrom": [[-2.229, 0.706, -15.986], [-4.731, 6.101, -15.915], [-12.171, 2.061, -15.904], [-3.475, 3.424, -15.918], [-0.936, 4.749, -15.879], [-10.923, 6.031, -15.81], [-6.008, 2.096, -15.806], [-8.452, 0.688, -15.763], [-7.172, 4.706, -15.761], [-9.695, 3.375, -15.738], [-0.414, 0.118, -13.929], [-4.042, 1.373, -13.864], [-2.796, 5.491, -13.867], [-1.642, 2.731, -13.875], [-6.476, 6.774, -13.776], [-9.109, 5.419, -13.739], [-5.309, 4.008, -13.726], [-10.398, 1.236, -13.697], [-11.587, 3.905, -13.709], [-7.845, 2.549, -13.543], [-8.322, 0.285, -11.614], [-8.359, 4.123, -11.59], [-4.257, 4.248, -11.461], [-4.201, 0.036, -11.46], [-12.423, 4.27, -11.422], [-12.433, 0.066, -11.25], [-2.087, 3.382, -10.392], [-10.377, 3.404, -10.186], [-6.269, 0.861, -10.204], [-2.1, 0.849, -10.225], [-6.299, 3.421, -10.195], [-10.332, 0.848, -10.143], [-2.086, 4.222, -7.929], [-10.429, 4.227, -7.792], [-6.258, 4.24, -7.806], [-6.248, 0.015, -7.803], [-2.095, 6.781, -7.812], [-10.411, 6.772, -7.737], [-8.338, 3.399, -6.608], [-8.321, 0.851, -6.6], [-4.139, 3.414, -6.636], [-4.167, 0.851, -6.613], [-12.552, 3.406, -6.632], [-12.521, 0.843, -6.617], [-4.17, 0.003, -4.214], [-4.17, 4.226, -4.214], [-12.511, 0.003, -4.214], [-12.511, 4.226, -4.214], [-8.341, 0.003, -4.214], [-8.341, 4.226, -4.214], [-6.256, 3.392, -3.01], [-6.256, 0.837, -3.01], [-2.085, 3.392, -3.01], [-2.085, 0.837, -3.01], [-10.426, 3.392, -3.01], [-10.426, 0.837, -3.01], [-2.085, 0.003, -0.602], [-2.085, 4.226, -0.602], [-10.426, 0.003, -0.602], [-10.426, 4.226, -0.602], [-6.256, 0.003, -0.602], [-6.256, 4.226, -0.602], [-4.17, 3.392, 0.602], [-4.17, 0.837, 0.602], [-12.511, 3.392, 0.602], [-12.511, 0.837, 0.602], [-8.341, 3.392, 0.602], [-8.341, 0.837, 0.602], [-12.511, 0.003, 3.01], [-12.511, 4.226, 3.01], [-8.341, 0.003, 3.01], [-8.341, 4.226, 3.01], [-4.17, 0.003, 3.01], [-4.17, 4.226, 3.01], [-2.085, 3.392, 4.214], [-2.085, 0.837, 4.214], [-10.426, 3.392, 4.214], [-10.426, 0.837, 4.214], [-6.256, 3.392, 4.214], [-6.256, 0.837, 4.214], [-10.462, 0.013, 6.629], [-10.429, 4.226, 6.619], [-6.248, 0.003, 6.606], [-6.229, 4.232, 6.604], [-2.05, 0.019, 6.633], [-2.076, 4.234, 6.617], [-8.319, 3.371, 7.735], [-0.003, 3.381, 7.809], [-4.156, 3.393, 7.805], [-8.339, 0.829, 7.793], [-4.169, 0.841, 7.811], [0.002, 0.823, 7.93], [-8.238, 4.225, 10.142], [-4.205, 0.015, 10.197], [-4.177, 4.233, 10.209], [-8.285, 6.782, 10.185], [-0.004, 4.227, 10.223], [-12.503, 6.76, 10.392], [-10.339, 3.456, 11.256], [-10.33, 0.875, 11.418], [-2.102, 3.405, 11.452], [-2.162, 0.84, 11.466], [-6.234, 3.657, 11.615], [-6.266, 0.7, 11.599], [-5.755, 5.892, 13.548], [-9.506, 0.481, 13.703], [-8.314, 4.591, 13.693], [-3.218, 0.563, 13.722], [-7.024, 1.997, 13.73], [-4.386, 3.335, 13.777], [-0.704, 2.037, 13.866], [-12.056, 6.051, 13.869], [-1.95, 4.706, 13.872], [-10.828, 3.433, 13.933], [-7.607, 6.718, 15.73], [-5.084, 1.266, 15.758], [-6.362, 4.028, 15.761], [-3.914, 5.433, 15.808], [-8.829, 2.592, 15.815], [-11.356, 1.299, 15.884], [-1.379, 6.754, 15.918], [-10.079, 5.395, 15.899], [-2.638, 2.654, 15.914], [-0.134, 4.03, 15.986], [-10.704, 3.336, 17.943], [-9.472, 0.634, 17.94], [-8.211, 4.68, 17.92], [-0.732, 1.996, 17.994], [-11.991, 6.06, 17.984], [-4.505, 3.38, 17.928], [-3.248, 0.643, 17.968], [-2.021, 4.724, 17.976], [-6.949, 1.982, 17.884], [-5.763, 6.07, 17.894], [-11.361, 1.322, 20.058], [-10.116, 5.388, 20.032], [-8.855, 2.672, 20.018], [-1.353, 6.742, 20.072], [-0.098, 4.027, 20.052], [-5.107, 1.324, 20.019], [-3.861, 5.39, 20.045], [-2.601, 2.673, 20.059], [-7.608, 6.741, 20.005], [-6.354, 4.028, 20.025], [-12.012, 6.068, 22.18], [-10.757, 3.377, 22.147], [-9.498, 0.641, 22.109], [-1.951, 4.678, 22.156], [-0.691, 1.981, 22.191], [-5.733, 6.063, 22.093], [-4.445, 3.336, 22.137], [-3.214, 0.635, 22.138], [-8.273, 4.723, 22.101], [-6.984, 1.997, 22.085]]}, "structure_relaxed_in_r2scan": {"lattice_angstrom": [[0.0, 6.778, 0.0], [-12.511, 0.0, 0.0], [-4.155, 3.315, 40.105]], "species": ["Au", "Au", "Au", "Au", "Au", "Au", "Au", "Au", "Au", "Au", "Au", "Au", "Au", "Au", "Au", "Au", "Au", "Au", "Au", "Au", "Cd", "S", "S", "Cd", "S", "Cd", "Cd", "Cd", "S", "S", "Cd", "S", "S", "S", "S", "Cd", "Cd", "Cd", "Cd", "S", "Cd", "S", "Cd", "S", "Cd", "S", "Cd", "S", "Cd", "S", "Cd", "S", "Cd", "S", "Cd", "S", "Cd", "S", "Cd", "S", "Cd", "S", "Cd", "S", "Cd", "S", "Cd", "S", "Cd", "S", "Cd", "S", "Cd", "S", "Cd", "S", "Cd", "S", "Cd", "S", "Cd", "S", "Cd", "S", "Cd", "S", "Cd", "Cd", "Cd", "S", "S", "S", "S", "Cd", "S", "Cd", "S", "Cd", "Cd", "S", "Cd", "S", "Cd", "S", "Au", "Au", "Au", "Au", "Au", "Au", "Au", "Au", "Au", "Au", "Au", "Au", "Au", "Au", "Au", "Au", "Au", "Au", "Au", "Au", "Au", "Au", "Au", "Au", "Au", "Au", "Au", "Au", "Au", "Au", "Au", "Au", "Au", "Au", "Au", "Au", "Au", "Au", "Au", "Au", "Au", "Au", "Au", "Au", "Au", "Au", "Au", "Au", "Au", "Au"], "cartesian_positions_angstrom": [[-2.237, 0.739, -16.033], [-4.739, 6.117, -15.954], [-12.176, 2.092, -15.936], [-3.492, 3.45, -15.933], [-0.942, 4.763, -15.893], [-10.943, 6.032, -15.828], [-6.006, 2.116, -15.825], [-8.462, 0.701, -15.772], [-7.176, 4.714, -15.751], [-9.686, 3.388, -15.725], [-0.446, 0.176, -13.947], [-4.043, 1.363, -13.867], [-2.807, 5.515, -13.899], [-1.664, 2.776, -13.888], [-6.475, 6.769, -13.793], [-9.114, 5.466, -13.737], [-5.302, 4.011, -13.71], [-10.418, 1.238, -13.7], [-11.588, 3.907, -13.705], [-7.848, 2.499, -13.531], [-8.302, 0.296, -11.596], [-8.35, 4.11, -11.587], [-4.267, 4.253, -11.413], [-4.215, 0.035, -11.475], [-12.416, 4.26, -11.388], [-12.409, 0.064, -11.299], [-2.088, 3.374, -10.384], [-10.366, 3.395, -10.189], [-6.262, 0.857, -10.159], [-2.088, 0.836, -10.23], [-6.306, 3.419, -10.175], [-10.324, 0.839, -10.12], [-2.088, 4.217, -7.916], [-10.424, 4.223, -7.784], [-6.262, 4.237, -7.779], [-6.247, 0.004, -7.779], [-2.091, 6.772, -7.83], [-10.414, 6.764, -7.731], [-8.344, 3.39, -6.601], [-8.324, 0.848, -6.589], [-4.135, 3.406, -6.636], [-4.154, 0.849, -6.608], [-12.55, 3.402, -6.636], [-12.526, 0.844, -6.612], [-4.17, 0.003, -4.214], [-4.17, 4.226, -4.214], [-12.511, 0.003, -4.214], [-12.511, 4.226, -4.214], [-8.341, 0.003, -4.214], [-8.341, 4.226, -4.214], [-6.256, 3.392, -3.01], [-6.256, 0.837, -3.01], [-2.085, 3.392, -3.01], [-2.085, 0.837, -3.01], [-10.426, 3.392, -3.01], [-10.426, 0.837, -3.01], [-2.085, 0.003, -0.602], [-2.085, 4.226, -0.602], [-10.426, 0.003, -0.602], [-10.426, 4.226, -0.602], [-6.256, 0.003, -0.602], [-6.256, 4.226, -0.602], [-4.17, 3.392, 0.602], [-4.17, 0.837, 0.602], [-12.511, 3.392, 0.602], [-12.511, 0.837, 0.602], [-8.341, 3.392, 0.602], [-8.341, 0.837, 0.602], [-12.511, 0.003, 3.01], [-12.511, 4.226, 3.01], [-8.341, 0.003, 3.01], [-8.341, 4.226, 3.01], [-4.17, 0.003, 3.01], [-4.17, 4.226, 3.01], [-2.085, 3.392, 4.214], [-2.085, 0.837, 4.214], [-10.426, 3.392, 4.214], [-10.426, 0.837, 4.214], [-6.256, 3.392, 4.214], [-6.256, 0.837, 4.214], [-10.46, 0.006, 6.634], [-10.435, 4.225, 6.614], [-6.252, -0.007, 6.599], [-6.233, 4.229, 6.591], [-2.046, 0.008, 6.634], [-2.064, 4.229, 6.611], [-8.323, 3.362, 7.729], [0.001, 3.371, 7.829], [-4.156, 3.379, 7.78], [-8.333, 0.822, 7.784], [-4.172, 0.834, 7.785], [0.001, 0.816, 7.916], [-8.228, 4.209, 10.12], [-4.212, 0.009, 10.18], [-4.171, 4.224, 10.163], [-8.272, 6.765, 10.188], [0.008, 4.205, 10.232], [-12.504, 6.744, 10.382], [-10.311, 3.436, 11.302], [-10.322, 0.852, 11.384], [-2.119, 3.397, 11.469], [-2.17, 0.839, 11.42], [-6.21, 3.659, 11.602], [-6.258, 0.689, 11.595], [-5.754, 5.842, 13.536], [-9.502, 0.475, 13.701], [-8.329, 4.584, 13.7], [-3.209, 0.568, 13.712], [-7.022, 2.035, 13.734], [-4.381, 3.331, 13.796], [-0.711, 2.06, 13.898], [-12.075, 6.096, 13.886], [-1.946, 4.694, 13.873], [-10.86, 3.497, 13.951], [-7.595, 6.723, 15.719], [-5.084, 1.268, 15.748], [-6.37, 4.035, 15.772], [-3.91, 5.447, 15.826], [-8.846, 2.585, 15.83], [-11.356, 1.309, 15.894], [-1.393, 6.773, 15.932], [-10.08, 5.42, 15.933], [-2.644, 2.664, 15.952], [-0.141, 4.057, 16.034], [-10.7, 3.34, 17.953], [-9.475, 0.646, 17.959], [-8.201, 4.678, 17.93], [-0.737, 1.992, 18.009], [-11.997, 6.082, 18.004], [-4.521, 3.384, 17.941], [-3.252, 0.643, 17.99], [-2.035, 4.737, 18.001], [-6.944, 1.97, 17.88], [-5.771, 6.079, 17.898], [-11.362, 1.329, 20.082], [-10.126, 5.386, 20.043], [-8.853, 2.681, 20.021], [-1.359, 6.737, 20.097], [-0.101, 4.023, 20.053], [-5.107, 1.33, 20.019], [-3.871, 5.387, 20.059], [-2.599, 2.682, 20.08], [-7.615, 6.738, 20.004], [-6.357, 4.024, 20.047], [-12.021, 6.072, 22.202], [-10.773, 3.377, 22.159], [-9.503, 0.638, 22.111], [-1.94, 4.671, 22.171], [-0.686, 1.964, 22.222], [-5.74, 6.08, 22.097], [-4.442, 3.336, 22.15], [-3.218, 0.643, 22.143], [-8.288, 4.733, 22.101], [-6.988, 1.99, 22.094]]}}, {"contact_face": "(311)", "contact_strains_percent": [6.8, -6.1], "area_angstrom2": 84.8, "formula": "Au60Cd42S42", "electron_barrier_eV": 0.55, "hole_barrier_eV": 1.61, "interface_energy_J_per_m2": 0.77, "k_mesh": [4, 2, 1], "largest_force_eV_per_angstrom": 0.042, "relaxation_settled": true, "thickest_mixed_layer_angstrom": 0.0, "contact_atoms": 60, "contact_atoms_over_3.6_angstrom_from_the_semiconductors": 42, "structure_from_the_learned_potential": {"lattice_angstrom": [[0.0, 6.778, 0.0], [-12.511, 0.0, 0.0], [-2.313, -0.304, 38.215]], "species": ["Au", "Au", "Au", "Au", "Au", "Au", "Au", "Au", "Au", "Au", "Au", "Au", "Au", "Au", "Au", "Au", "Au", "Cd", "Cd", "S", "S", "S", "Cd", "S", "Cd", "Cd", "S", "S", "Cd", "Cd", "S", "S", "Cd", "Cd", "S", "Cd", "S", "Cd", "S", "Cd", "S", "Cd", "S", "Cd", "S", "Cd", "S", "Cd", "S", "Cd", "S", "Cd", "S", "Cd", "S", "Cd", "S", "Cd", "S", "Cd", "S", "Cd", "S", "Cd", "S", "Cd", "S", "Cd", "S", "Cd", "S", "Cd", "S", "Cd", "S", "Cd", "S", "Cd", "S", "Cd", "S", "Cd", "S", "S", "Cd", "S", "Cd", "Cd", "S", "Cd", "S", "Cd", "S", "Cd", "S", "S", "Cd", "Cd", "S", "S", "Cd", "Au", "Au", "Au", "Au", "Au", "Au", "Au", "Au", "Au", "Au", "Au", "Au", "Au", "Au", "Au", "Au", "Au", "Au", "Au", "Au", "Au", "Au", "Au", "Au", "Au", "Au", "Au", "Au", "Au", "Au", "Au", "Au", "Au", "Au", "Au", "Au", "Au", "Au", "Au", "Au", "Au", "Au", "Au"], "cartesian_positions_angstrom": [[-0.253, 2.448, -15.849], [-10.658, 0.312, -15.792], [-6.359, 2.438, -15.787], [-4.17, 0.047, -15.765], [-8.587, 4.766, -15.804], [-2.146, 4.627, -15.683], [-6.122, 5.01, -14.606], [-10.359, 3.033, -14.575], [-8.173, 0.462, -14.563], [-3.704, 2.602, -14.454], [-12.201, 5.267, -14.377], [-1.728, 0.508, -14.289], [-5.645, 0.854, -13.488], [-3.611, 5.283, -13.429], [-7.721, 2.968, -13.418], [-0.507, 2.74, -13.169], [-10.604, 0.655, -13.094], [-0.422, 6.749, -11.789], [-8.126, 0.1, -11.742], [-8.325, 4.293, -11.497], [-4.137, 4.284, -11.267], [-0.044, 4.209, -11.323], [-4.225, 0.118, -11.142], [-10.454, 0.79, -10.514], [-10.379, 3.338, -10.313], [-6.315, 3.487, -10.212], [-2.082, 0.852, -10.102], [-6.356, 0.928, -10.108], [-2.088, 3.4, -10.083], [-10.437, -0.028, -8.001], [-10.409, 4.2, -7.906], [-6.265, 4.234, -7.786], [-6.309, 6.774, -7.722], [-2.061, 6.75, -7.711], [-2.071, 4.216, -7.695], [-8.365, 3.392, -6.618], [-8.434, 0.831, -6.639], [-4.192, 3.38, -6.595], [-4.186, 0.83, -6.61], [-12.445, 3.377, -6.611], [-12.439, 0.819, -6.643], [-4.17, 0.003, -4.214], [-4.17, 4.226, -4.214], [-12.511, 0.003, -4.214], [-12.511, 4.226, -4.214], [-8.341, 0.003, -4.214], [-8.341, 4.226, -4.214], [-6.256, 3.392, -3.01], [-6.256, 0.837, -3.01], [-2.085, 3.392, -3.01], [-2.085, 0.837, -3.01], [-10.426, 3.392, -3.01], [-10.426, 0.837, -3.01], [-2.085, 0.003, -0.602], [-2.085, 4.226, -0.602], [-10.426, 0.003, -0.602], [-10.426, 4.226, -0.602], [-6.256, 0.003, -0.602], [-6.256, 4.226, -0.602], [-4.17, 3.392, 0.602], [-4.17, 0.837, 0.602], [-12.511, 3.392, 0.602], [-12.511, 0.837, 0.602], [-8.341, 3.392, 0.602], [-8.341, 0.837, 0.602], [-12.511, 0.003, 3.01], [-12.511, 4.226, 3.01], [-8.341, 0.003, 3.01], [-8.341, 4.226, 3.01], [-4.17, 0.003, 3.01], [-4.17, 4.226, 3.01], [-2.085, 3.392, 4.214], [-2.085, 0.837, 4.214], [-10.426, 3.392, 4.214], [-10.426, 0.837, 4.214], [-6.256, 3.392, 4.214], [-6.256, 0.837, 4.214], [-10.488, -0.002, 6.612], [-10.445, 4.22, 6.63], [-6.176, -0.035, 6.594], [-6.176, 4.19, 6.637], [-2.145, 0.01, 6.62], [-2.102, 4.23, 6.617], [-8.32, 0.824, 7.646], [-8.319, 3.366, 7.726], [-0.06, 0.859, 7.799], [-0.034, 3.409, 7.83], [-4.11, 3.371, 7.914], [-4.179, 0.807, 7.938], [-8.234, 6.736, 9.994], [-8.203, 4.186, 10.138], [-0.099, 0.066, 10.213], [-0.031, 4.29, 10.241], [-4.169, 6.664, 10.333], [-3.99, 4.14, 10.361], [-10.378, 1.014, 10.986], [-6.177, 3.23, 11.33], [-10.333, 3.626, 11.386], [-6.316, 0.691, 11.47], [-2.153, 0.909, 11.601], [-1.86, 3.785, 11.965], [-9.949, 6.239, 12.759], [-1.146, 6.366, 13.411], [-7.216, 6.442, 13.546], [-3.401, 2.068, 13.587], [-9.688, 2.133, 13.743], [-11.723, 4.294, 13.732], [-5.366, 4.229, 13.743], [-9.032, 4.618, 14.741], [-2.808, 4.581, 14.743], [-0.83, 2.346, 14.797], [-7.059, 2.312, 14.76], [-4.823, 0.031, 14.859], [-11.411, 0.232, 15.0], [-8.745, 0.43, 15.988], [-2.399, 0.4, 16.082], [-4.533, 2.631, 16.075], [-0.451, 4.993, 16.164], [-10.893, 2.796, 16.206], [-6.654, 4.994, 16.134], [-8.341, 3.05, 17.303], [-10.413, 5.353, 17.384], [-0.013, 0.832, 17.495], [-2.054, 3.016, 17.409], [-4.098, 5.245, 17.334], [-6.269, 0.796, 17.346], [-7.916, 5.647, 18.617], [-9.959, 1.14, 18.618], [-12.072, 3.455, 18.724], [-1.654, 5.634, 18.692], [-3.745, 1.099, 18.602], [-5.828, 3.369, 18.558], [-7.479, 1.449, 19.908], [-9.508, 3.71, 19.902], [-11.646, 6.048, 19.951], [-1.262, 1.502, 19.935], [-3.359, 3.724, 19.903], [-5.406, 5.956, 19.838], [-6.97, 4.006, 21.163], [-9.094, 6.305, 21.165], [-11.224, 1.862, 21.177], [-0.889, 4.159, 21.215], [-2.965, 6.322, 21.178], [-5.001, 1.764, 21.126]]}, "structure_relaxed_in_r2scan": {"lattice_angstrom": [[0.0, 6.778, 0.0], [-12.511, 0.0, 0.0], [-2.349, -0.337, 38.131]], "species": ["Au", "Au", "Au", "Au", "Au", "Au", "Au", "Au", "Au", "Au", "Au", "Au", "Au", "Au", "Au", "Au", "Au", "Cd", "Cd", "S", "S", "S", "Cd", "S", "Cd", "Cd", "S", "S", "Cd", "Cd", "S", "S", "Cd", "Cd", "S", "Cd", "S", "Cd", "S", "Cd", "S", "Cd", "S", "Cd", "S", "Cd", "S", "Cd", "S", "Cd", "S", "Cd", "S", "Cd", "S", "Cd", "S", "Cd", "S", "Cd", "S", "Cd", "S", "Cd", "S", "Cd", "S", "Cd", "S", "Cd", "S", "Cd", "S", "Cd", "S", "Cd", "S", "Cd", "S", "Cd", "S", "Cd", "S", "S", "Cd", "S", "Cd", "Cd", "S", "Cd", "S", "Cd", "S", "Cd", "S", "S", "Cd", "Cd", "S", "S", "Cd", "Au", "Au", "Au", "Au", "Au", "Au", "Au", "Au", "Au", "Au", "Au", "Au", "Au", "Au", "Au", "Au", "Au", "Au", "Au", "Au", "Au", "Au", "Au", "Au", "Au", "Au", "Au", "Au", "Au", "Au", "Au", "Au", "Au", "Au", "Au", "Au", "Au", "Au", "Au", "Au", "Au", "Au", "Au"], "cartesian_positions_angstrom": [[-0.266, 2.435, -15.82], [-10.66, 0.32, -15.809], [-6.356, 2.455, -15.796], [-4.11, 0.029, -15.773], [-8.61, 4.787, -15.794], [-2.128, 4.6, -15.668], [-6.134, 5.009, -14.62], [-10.366, 3.031, -14.564], [-8.188, 0.488, -14.575], [-3.698, 2.601, -14.432], [-12.202, 5.265, -14.368], [-1.731, 0.502, -14.24], [-5.641, 0.848, -13.537], [-3.637, 5.28, -13.442], [-7.732, 2.969, -13.427], [-0.483, 2.744, -13.143], [-10.614, 0.639, -13.099], [-0.428, 6.738, -11.786], [-8.13, 0.097, -11.77], [-8.322, 4.296, -11.491], [-4.125, 4.329, -11.223], [-0.044, 4.212, -11.277], [-4.232, 0.166, -11.213], [-10.451, 0.783, -10.497], [-10.37, 3.326, -10.319], [-6.296, 3.494, -10.23], [-2.094, 0.861, -10.103], [-6.37, 0.934, -10.116], [-2.098, 3.406, -10.07], [-10.435, -0.035, -8.012], [-10.406, 4.193, -7.901], [-6.268, 4.236, -7.784], [-6.311, 6.774, -7.743], [-2.065, 6.754, -7.723], [-2.07, 4.22, -7.678], [-8.361, 3.384, -6.621], [-8.433, 0.829, -6.636], [-4.197, 3.377, -6.601], [-4.191, 0.832, -6.609], [-12.443, 3.368, -6.613], [-12.439, 0.816, -6.642], [-4.17, 0.003, -4.214], [-4.17, 4.226, -4.214], [-12.511, 0.003, -4.214], [-12.511, 4.226, -4.214], [-8.341, 0.003, -4.214], [-8.341, 4.226, -4.214], [-6.256, 3.392, -3.01], [-6.256, 0.837, -3.01], [-2.085, 3.392, -3.01], [-2.085, 0.837, -3.01], [-10.426, 3.392, -3.01], [-10.426, 0.837, -3.01], [-2.085, 0.003, -0.602], [-2.085, 4.226, -0.602], [-10.426, 0.003, -0.602], [-10.426, 4.226, -0.602], [-6.256, 0.003, -0.602], [-6.256, 4.226, -0.602], [-4.17, 3.392, 0.602], [-4.17, 0.837, 0.602], [-12.511, 3.392, 0.602], [-12.511, 0.837, 0.602], [-8.341, 3.392, 0.602], [-8.341, 0.837, 0.602], [-12.511, 0.003, 3.01], [-12.511, 4.226, 3.01], [-8.341, 0.003, 3.01], [-8.341, 4.226, 3.01], [-4.17, 0.003, 3.01], [-4.17, 4.226, 3.01], [-2.085, 3.392, 4.214], [-2.085, 0.837, 4.214], [-10.426, 3.392, 4.214], [-10.426, 0.837, 4.214], [-6.256, 3.392, 4.214], [-6.256, 0.837, 4.214], [-10.483, -0.012, 6.617], [-10.444, 4.213, 6.629], [-6.175, -0.037, 6.603], [-6.175, 4.191, 6.636], [-2.151, 0.001, 6.622], [-2.109, 4.225, 6.618], [-8.319, 0.822, 7.648], [-8.317, 3.364, 7.746], [-0.062, 0.848, 7.786], [-0.036, 3.397, 7.84], [-4.117, 3.369, 7.942], [-4.176, 0.803, 7.94], [-8.255, 6.743, 10.015], [-8.205, 4.189, 10.147], [-0.104, 0.061, 10.215], [-0.024, 4.281, 10.231], [-4.166, 6.66, 10.355], [-4.004, 4.136, 10.378], [-10.399, 1.026, 10.967], [-6.2, 3.235, 11.416], [-10.331, 3.631, 11.425], [-6.32, 0.693, 11.452], [-2.149, 0.909, 11.614], [-1.853, 3.804, 11.988], [-9.935, 6.284, 12.776], [-1.12, 6.348, 13.399], [-7.158, 6.438, 13.567], [-3.393, 2.084, 13.614], [-9.701, 2.162, 13.808], [-11.689, 4.33, 13.78], [-5.328, 4.23, 13.801], [-9.011, 4.654, 14.747], [-2.766, 4.587, 14.757], [-0.825, 2.381, 14.794], [-7.049, 2.314, 14.738], [-4.783, 0.03, 14.898], [-11.425, 0.268, 15.03], [-8.747, 0.452, 15.994], [-2.351, 0.412, 16.077], [-4.52, 2.624, 16.098], [-0.429, 5.002, 16.212], [-10.912, 2.812, 16.258], [-6.66, 5.022, 16.144], [-8.342, 3.051, 17.29], [-10.404, 5.356, 17.396], [-0.008, 0.838, 17.523], [-2.042, 3.008, 17.412], [-4.074, 5.235, 17.314], [-6.283, 0.815, 17.35], [-7.924, 5.638, 18.6], [-9.957, 1.126, 18.591], [-12.089, 3.468, 18.732], [-1.662, 5.644, 18.69], [-3.743, 1.083, 18.555], [-5.83, 3.38, 18.526], [-7.502, 1.437, 19.854], [-9.526, 3.71, 19.872], [-11.648, 6.038, 19.923], [-1.296, 1.495, 19.917], [-3.379, 3.714, 19.86], [-5.417, 5.941, 19.766], [-6.978, 3.972, 21.089], [-9.094, 6.292, 21.124], [-11.252, 1.862, 21.1], [-0.936, 4.129, 21.164], [-3.016, 6.294, 21.13], [-5.034, 1.741, 21.046]]}}], "notes_on_the_results": {"notes": ["the search could add or remove atoms at the chemical potentials given, as if from a reservoir, and the interface energy includes what that gained; had the two crystals been their only source, with pure elements left over, the same cells would give 0.85 J/m², or less if those elements reacted in turn", "the calculated gap is 0.2 to 0.4 eV narrower than the measured one"]}, "run_times": ["structure search with the learned potential PET-MAD, 4 runs (144 to 154 atoms): 842 to 947 s each on 16 vCPUs (AMD EPYC).", "r²SCAN relaxation in our DFT code, 4 runs (144 to 154 atoms): 222 to 339 s each on 16 vCPUs (AMD EPYC).", "r²SCAN single point in our DFT code (150 atoms): 452 s on 60 vCPUs (Intel Xeon).", "r²SCAN single point in our DFT code (154 atoms): 141 s on 60 vCPUs (AMD EPYC).", "r²SCAN single point in our DFT code, 2 runs (144 to 154 atoms): 218 to 233 s each on 16 vCPUs (AMD EPYC)."]}